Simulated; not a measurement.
{"formula": "ScGaF6", "space_group": "Fm-3m", "property": "orbital make-up of the electronic states", "method": {"name": "r²SCAN, with Löwdin's projections of the states", "program": "our DFT code", "known_error": "In our tests on 61 crystals, our DFT code and VASP agreed within 0.05 eV on a centre and 1 point on a share nine times in ten, but another choice of orbitals often changes a share by 10 to 60% of itself, and typically moves a centre by 0.1 eV, or by 0.3 for an early metal's d and 0.7 for a metal's p."}, "notes": ["Our DFT code projects the states on free atoms' orbitals, made orthogonal by Löwdin's method, and our own script averages over energy, so counts and shares are approximate.", "A shell's centre is the mean energy of the middle 80% of its filled states, over all its element's atoms, and its marks are the means around their 10% and 90% points. Its count includes its share of the bonds, so a formally empty shell has one too.", "What a shell has below the lowest energy that is counted, as in the 2s bands of N, O and F, is left out, so its count can be short.", "Energies are from the valence-band top, and states are counted down to −12 eV, or −17 for Ga 4s. A shell may have gaps between its marks, so its centre is a mean and needn't be a level. Weight in a distant band can pull a mark far out, and the centre too.", "The shares of the highest filled and the lowest empty state are means over any states that are degenerate with them. Those within 0.3 eV can differ, since a flatter band nearby can outweigh that state.", "The rest of the states lies in shells that aren't named, such as most elements' outer s, or in no orbital, as between the atoms. Most metals' empty p shells aren't projected on, so their neighbours' counts and shares take in part of that weight.", "The d shell of Sc is wide enough to take in part of the neighbours' states, so its weight in the filled states can be too high.", "The remaining notes are on the crystal's structure and ground state.", "The gap of a halide in r²SCAN is typically 25 to 35% too narrow, by our tests."], "caution": "The crystal's structure or ground state is in some doubt; see the notes after the results.", "structure": {"cell": {"a": 7.789}, "sites": [["Sc", "4a", 0, 0, 0], ["Ga", "4b", 0.5, 0.5, 0.5], ["F", "24e", 0.2582, 0, 0]], "relaxed_in": "r²SCAN", "starting_structure": "a calculated one from the Alexandria database"}, "values": {"filled_shells": {"Sc 3d": {"electrons_per_atom": 1.0, "centre_eV": -2.11, "lower_mark_eV": -3.9, "upper_mark_eV": -1.0}, "Ga 4s": {"electrons_per_atom": 0.4, "centre_eV": -5.12, "lower_mark_eV": -5.3, "upper_mark_eV": -4.9}, "Ga 4p": {"electrons_per_atom": 0.5, "centre_eV": -3.05, "lower_mark_eV": -3.5, "upper_mark_eV": -1.3}, "F 2p": {"electrons_per_atom": 5.6, "centre_eV": -1.41, "lower_mark_eV": -3.6, "upper_mark_eV": -0.3}}, "shares_within_0.3_eV_of_the_valence_band_top_percent": {"F 2p": 100}, "shares_within_0.3_eV_of_the_conduction_band_bottom_percent": {"Sc 3d": 89, "F 2p": 8, "Ga 4p": 1, "the rest": 2}, "shares_of_the_highest_filled_state_percent": {"F 2p": 100}, "shares_of_the_lowest_empty_state_percent": {"Sc 3d": 89, "F 2p": 7, "Ga 4p": 3, "the rest": 2}}, "ground_state": {"method": "r²SCAN", "program": "our DFT code", "energy_above_hull_meV_per_atom": 6, "magnetic_order": "none"}, "notes_on_the_results": {"notes": ["The remaining notes are on the crystal's structure and ground state.", "The crystal lies 6 meV per atom above another structure of this formula, one from our own calculations in space group R-3."]}, "run_times": {"this_property": ["Our DFT code, r²SCAN single point with density of states (8 atoms, 6×6×6 k-mesh, 13×13×13 k-mesh for the density of states): 11 s on 4 vCPUs (AMD EPYC)."]}}